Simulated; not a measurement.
{"formula": "C11H15N3O3S", "space_group": "P-1", "property": "Bader charges", "method": {"name": "r²SCAN+rVV10, with Bader's analysis of the density", "program": "our DFT code", "known_error": "In our tests on over 100 crystals, our DFT code's and VASP's mean charges of an element differed by 0.01 e in the median, and by about 0.3 e at most, in perchlorates, where our DFT code's match a calculation with all the electrons."}, "notes": ["Sites are numbered by element in the order of the structure's list, and are given only where an element's atoms differ by 0.05 e or more.", "A Bader charge is not an oxidation state: in a salt it's usually smaller, and in an alloy it also counts how the atoms share the space.", "Our own script averages the atoms' charges, and gives any maximum of the density on a bond between two like atoms of a non-metal or metalloid to those atoms.", "The remaining notes are on the crystal's structure and ground state.", "In a crystal of molecules, the gap in r²SCAN+rVV10 was typically 35 to 45% narrower than by G₀W₀ in our tests."], "structure": {"cell": {"a": 5.479, "b": 10.457, "c": 10.515, "alpha": 82.62, "beta": 76.16, "gamma": 88.64}, "sites": [["C", "2i", -0.0031, 0.2037, 0.4228], ["C", "2i", 0.009, 0.2355, 0.5557], ["C", "2i", 0.015, 0.4827, 0.8394], ["C", "2i", 0.0756, 0.7426, 0.0772], ["C", "2i", 0.1495, 0.6134, 0.0886], ["C", "2i", 0.167, 0.2264, 0.8568], ["C", "2i", 0.1525, 0.0789, 0.2259], ["C", "2i", 0.1692, 0.1093, 0.3581], ["C", "2i", 0.2572, 0.4491, 0.7759], ["C", "2i", 0.2543, 0.8436, -0.0057], ["C", "2i", 0.3343, 0.3212, 0.7831], ["H", "2i", -0.0332, 0.0388, 0.2328], ["H", "2i", 0.0442, 0.4176, 0.1675], ["H", "2i", -0.0386, 0.3357, 0.5681], ["H", "2i", 0.1977, 0.221, 0.5705], ["H", "2i", 0.1205, 0.8267, 0.367], ["H", "2i", 0.1722, 0.1673, 0.1567], ["H", "2i", 0.1781, 0.94, 0.0038], ["H", "2i", 0.2267, 0.1266, 0.8613], ["H", "2i", 0.2955, 0.8282, 0.8905], ["H", "2i", 0.3087, 0.6169, 0.5131], ["H", "2i", 0.3376, 0.5882, 0.038], ["H", "2i", 0.2975, 0.0111, 0.1892], ["H", "2i", 0.4338, 0.8385, 0.0228], ["H", "2i", 0.4135, 0.057, 0.5734], ["H", "2i", 0.522, 0.2961, 0.7322], ["O", "2i", 0.3225, 0.4874, 0.3951], ["O", "2i", 0.4871, 0.9686, 0.3597], ["O", "2i", 0.4767, 0.3501, 0.216], ["N", "2i", 0.1599, 0.7485, 0.6444], ["N", "2i", 0.3344, 0.6638, 0.5889], ["N", "2i", 0.3259, 0.0573, 0.4228], ["S", "2i", 0.4723, 0.5713, 0.6911]], "relaxed_in": "r²SCAN+rVV10", "starting_structure": "a measured one from the Crystallography Open Database"}, "values": {"mean_charges_e": {"C": 0.09, "H": 0.12, "O": -1.18, "N": -0.81, "S": 3.14}, "charges_of_unlike_sites_e": {"C1": 0.69, "C2": -0.04, "C3": -0.01, "C4": -0.01, "C5": -0.02, "C6": -0.03, "C7": -0.02, "C8": 0.68, "C9": -0.22, "C10": -0.02, "C11": -0.02, "H1": 0.05, "H2": 0.1, "H3": 0.06, "H4": 0.05, "H5": 0.06, "H6": 0.06, "H7": 0.0, "H8": 0.05, "H9": 0.08, "H10": 0.48, "H11": 0.07, "H12": 0.05, "H13": 0.03, "H14": 0.62, "H15": 0.08, "O1": -1.4, "O2": -0.79, "O3": -1.37, "N1": -0.77, "N2": -0.97, "N3": -0.68}, "mean_basin_volumes_Å3": {"C": 9.9, "H": 5.7, "O": 16.7, "N": 12.9, "S": 5.7}}, "ground_state": {"method": "r²SCAN+rVV10", "program": "our DFT code", "energy_above_hull_meV_per_atom": 283, "magnetic_order": "none"}, "notes_on_the_results": {"notes": ["The remaining notes are on the crystal's structure and ground state.", "Its volume ends 10% smaller and its cell's c ends 8% shorter than in the measured structure from which it began. The calculation leaves out thermal and zero-point expansion."]}, "run_times": {"this_property": ["Our DFT code, r²SCAN+rVV10 single point with Bader charges (66 atoms, 72 k-points): 55 s on 16 vCPUs (Intel Xeon)."]}}